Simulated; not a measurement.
{"formula": "Zr2CoPd", "space_group": "C2/m", "property": "a calculation that gave no result", "of": {"calculation": "the spins' linear response", "settings": {"transition": "Néel", "functional": "r2SCAN"}}, "method": {"name": "the spins' linear response, for the crystal as relaxed in r²SCAN", "program": "dft"}, "notes": ["The remaining notes are on the crystal's structure and ground state.", "r²SCAN puts the magnetic metals Cr, Fe and Co too low in energy beside many of their compounds, so one that has been made can seem unstable, most of all where that element is among its competing phases.", "r²SCAN can give a metal moments that are too large, or that the real one lacks, and can choose the wrong order."], "structure": {"cell": {"a": 13.149, "b": 3.216, "c": 8.653, "beta": 129.73}, "sites": [["Zr", "4i", 0.1337, 0, 0.2418], ["Zr", "4i", 0.1466, 0, 0.787], ["Co", "4i", 0.4122, 0, 0.0361], ["Pd", "4i", 0.4105, 0, 0.5395]], "relaxed_in": "r²SCAN", "starting_structure": "a guess, made by putting other elements into another crystal's structure, and relaxing or resizing it with learned potentials"}, "ground_state": {"method": "r²SCAN", "program": "dft", "energy_above_hull_meV_per_atom": 4, "magnetic_order": "antiferromagnetic"}, "notes_on_the_results": {"notes": ["The calculation in r²SCAN gave no ordering temperature. The response couldn't be completed, as happens where a moment dies on the finer mesh or the state is unstable, so there are no values."]}, "run_times": {"this_calculation": ["r²SCAN single point (8 atoms, 120 k-points, spin-polarised, light settings): 13 s on 4 vCPUs (AMD EPYC).", "r²SCAN single point with exchange couplings, stopped by an error (8 atoms, 648 k-points, spin-polarised): 4.0 min on 16 vCPUs (AMD EPYC).", "Together these used 65 vCPU-minutes."]}}